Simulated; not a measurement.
{"formula": "LuBiO3", "space_group": "Pnma", "property": "relaxed structure and formation energy", "method": {"name": "r²SCAN", "program": "dft", "known_error": "On oxides and halides in our tests, it missed measured formation enthalpies by 0.07 eV per atom and volumes by 1% on average. Its competing phases and elements may have used any of our builds. Put on one zero, their energies agreed within 0.13 meV per atom in nine of ten, but about one magnetic run in fifty ended in another state."}, "notes": ["A learned potential took the relaxation's first steps, and DFT finished it. No distortion of lower symmetry was looked for, except any that an order of spins or orbitals brings, so the crystal may be unstable against one.", "The values with spin–orbit coupling rest on a further run, with no atom moved. All the others leave it out. In our tests on four compounds of Pb, formation energies lay 0.12 eV per atom below measured enthalpies on average without the coupling, and 0.03 below with it.", "The hull is built from a list of measured and predicted phases of these elements, in the same method. Most of those were relaxed by a learned potential and then loosely by DFT, which in a few left the potential's cell as it was.", "Without spin–orbit coupling, which lowers free atoms of Tl, Pb, Bi and Po, the cohesive energy is too high.", "A label such as O1 counts that element's sites, in the structure's order.", "The formation energy is relative to hcp Lu (ferromagnetic in r²SCAN, unlike the real metal; the moments lower that metal by about 25 meV per Lu atom), rhombohedral Bi and O₂ molecules.", "With spin–orbit coupling a gap in r²SCAN is usually too narrow, so it needn't be nearer the real one than the gap without."], "values": {"formation_energy_eV_per_atom": -2.536, "energy_above_hull_meV_per_atom": 36, "cohesive_energy_eV_per_atom": 5.56, "band_gap_eV": 3.34, "gap_is_direct": true, "least_direct_gap_eV": 3.34, "density_g_per_cm3": 9.96, "volume_Å3_per_atom": 14.4, "magnetic_order": "none", "formation_energy_with_spin_orbit_eV_per_atom": -2.445, "band_gap_with_spin_orbit_eV": 2.88, "least_direct_gap_with_spin_orbit_eV": 2.88, "dimensions_of_bonding": 3, "is_polar": false, "nearest_neighbours_Å": {"Bi–O": 2.18, "Lu–O": 2.23}, "neighbours": {"Lu": "6 O (4 at 2.23 and 2 at 2.25 Å) [LuO₆ octahedron]", "Bi": "8 O (3 at 2.18 to 2.22 and 5 at 2.71 to 2.95 Å) [BiO₃ trigonal pyramid]", "O1": "2 Bi at 2.18 and 2.71 Å and 2 Lu at 2.23 Å", "O2": "3 Bi (1 at 2.22, 1 at 2.94 and 1 at 2.95 Å) and 2 Lu at 2.23 and 2.25 Å"}, "shortest_distances_of_other_pairs_Å": {"Lu–Bi": 3.47}, "lowest_mixture_of_other_formulas": [{"formula": "Bi2O3", "space_group": "P2_1/c", "share_of_atoms": 0.5, "formation_energy_eV_per_atom": -1.284, "structure_is_from": "the Materials Project"}, {"formula": "Lu2O3", "space_group": "Ia-3", "share_of_atoms": 0.5, "formation_energy_eV_per_atom": -3.86, "structure_is_from": "the Materials Project"}], "energy_above_that_mixture_meV_per_atom": 36}, "structure": {"cell": {"a": 6.122, "b": 8.282, "c": 5.683}, "sites": [["Lu", "4a", 0, 0, 0], ["Bi", "4c", 0.0333, 0.25, 0.4878], ["O", "4c", 0.4538, 0.25, 0.639], ["O", "8d", 0.1828, 0.5635, 0.669]], "relaxed_in": "r²SCAN", "before_relaxation": {"source": "a calculated one from the Open Quantum Materials Database", "space_group": "Pnma", "cell": {"a": 6.059, "b": 8.243, "c": 5.682}, "sites": [["Lu", "4a", 0, 0, 0], ["Bi", "4c", 0.0384, 0.25, 0.4874], ["O", "4c", 0.4534, 0.25, 0.6341], ["O", "8d", 0.1858, 0.563, 0.6749]]}}, "notes_on_the_results": {"notes": ["Through its 6 O, Lu shares faces with 2 Bi, edges with 4 Bi, and corners with 6 Lu (Lu–O–Lu 136 to 138°) and 2 Bi. Through its 8 O, Bi shares faces with 2 Lu, edges with 4 Lu and 4 Bi, and corners with 2 Lu and 6 Bi.", "Another structure of this formula, one built by analogy in space group C2/c, lies 5 meV per atom below the crystal, which counts as a tie, and its volume is about 8% larger.", "No moments survive from a start with parallel spins.", "The band gap is direct, at Γ.", "Without spin–orbit coupling, a wide gap in r²SCAN of an oxide of Bi is typically within about 10% of the measured edge of absorption."]}, "run_times": {"relaxation_and_ground_state": ["The learned potential PET-MAD, first guess at the structure, which DFT may not use (20 atoms): 17 s on 4 vCPUs (AMD EPYC).", "r²SCAN single point, 3 runs (20 atoms): from 13 s (24 k-points) to 22 s (144 k-points) on 4 vCPUs (AMD EPYC), summing to 54 s.", "r²SCAN relaxation (20 atoms, 36 k-points, 7 steps): 24 s on 4 vCPUs (AMD EPYC).", "r²SCAN single point with band energies (20 atoms, 36 k-points, bands at 72 k-points): 12 s on 16 vCPUs (AMD EPYC).", "r²SCAN single point with band energies (20 atoms, 36 k-points, bands at 14 k-points): 17 s on 4 vCPUs (AMD EPYC).", "r²SCAN+SOC single point with band energies, 2 runs (20 atoms, 24 k-points): 21 s (with a search for the band edges over many further k-points) and 22 s (bands at 13 k-points) on 16 vCPUs (AMD EPYC).", "Together these used 22 vCPU-minutes."]}}